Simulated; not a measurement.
{"formula": "C32H20Cl4F6N4NiS2", "space_group": "P-1", "property": "orbital make-up of the electronic states", "method": {"name": "r²SCAN+rVV10, with Löwdin's projections of the states", "program": "our DFT code", "known_error": "In our tests on 61 crystals, our DFT code and VASP agreed within 0.05 eV on a centre and 1 point on a share nine times in ten, but another choice of orbitals often changes a share by 10 to 60% of itself, and typically moves a centre by 0.1 eV, or by 0.3 for an early metal's d and 0.7 for a metal's p."}, "notes": ["Our DFT code projects the states on free atoms' orbitals, made orthogonal by Löwdin's method, and our own script averages over energy, so counts and shares are approximate.", "A shell's centre is the mean energy of the middle 80% of its filled states, over all its element's atoms, and its marks are the means around their 10% and 90% points. Its count includes its share of the bonds, so a formally empty shell has one too.", "Energies are from the valence-band top, and states are counted down to −12 eV. A shell may have gaps between its marks, so its centre is a mean and needn't be a level. Weight in a distant band can pull a mark far out, and the centre too.", "The shares of the highest filled and the lowest empty state are means over any states that are degenerate with them. Those within 0.3 eV can differ, since a flatter band nearby can outweigh that state.", "The rest of the states lies in shells that aren't named, such as most elements' outer s, or in no orbital, as between the atoms. Most metals' empty p shells aren't projected on, so their neighbours' counts and shares take in part of that weight.", "The remaining notes are on the crystal's structure and ground state.", "In a crystal of molecules, the gap in r²SCAN+rVV10 was typically 35 to 45% narrower than by G₀W₀ in our tests."], "caution": "Some of these results are doubtful; see the notes after them.", "values": {"filled_shells": {"N 2p": {"electrons_per_atom": 3.6, "centre_eV": -2.69, "lower_mark_eV": -4.6, "upper_mark_eV": -1.3}, "H 1s": {"electrons_per_atom": 0.7, "centre_eV": -6.27, "lower_mark_eV": -10.7, "upper_mark_eV": -3.4}, "Ni 3d": {"electrons_per_atom": 8.6, "centre_eV": -1.11, "lower_mark_eV": -4.8, "upper_mark_eV": 0.0}, "C 2p": {"electrons_per_atom": 2.7, "centre_eV": -5.19, "lower_mark_eV": -9.9, "upper_mark_eV": -1.7}, "S 3p": {"electrons_per_atom": 3.3, "centre_eV": -5.93, "lower_mark_eV": -10.3, "upper_mark_eV": -3.3}, "Cl 3p": {"electrons_per_atom": 5.1, "centre_eV": -3.1, "lower_mark_eV": -6.2, "upper_mark_eV": -1.7}, "F 2p": {"electrons_per_atom": 4.9, "centre_eV": -7.45, "lower_mark_eV": -11.0, "upper_mark_eV": -5.6}}, "shares_within_0.3_eV_of_the_valence_band_top_percent": {"Ni 3d": 87, "C 2p": 2, "the rest": 10}, "shares_within_0.3_eV_of_the_conduction_band_bottom_percent": {"C 2p": 65, "S 3p": 13, "F 2p": 4, "the rest": 17}, "shares_of_the_highest_filled_state_percent": {"Ni 3d": 87, "C 2p": 2, "N 2p": 1, "the rest": 10}, "shares_of_the_lowest_empty_state_percent": {"C 2p": 64, "S 3p": 13, "F 2p": 4, "the rest": 17}}, "structure": {"cell": {"a": 7.367, "b": 10.616, "c": 11.862, "alpha": 102.68, "beta": 102.99, "gamma": 107.93}, "sites": [["N", "2i", 0.0734, 0.7448, 0.0294], ["N", "2i", 0.351, 0.1643, 0.227], ["H", "2i", 0.0056, 0.8341, 0.2908], ["H", "2i", 0.1143, 0.6925, 0.4082], ["H", "2i", 0.1311, 0.0915, 0.3776], ["H", "2i", 0.1667, 0.6862, 0.8607], ["H", "2i", 0.2248, 0.5838, 0.1039], ["H", "2i", 0.266, 0.3828, 0.1676], ["H", "2i", 0.2881, 0.3389, 0.4946], ["H", "2i", 0.3708, 0.6676, 0.8056], ["H", "2i", 0.3671, 0.8074, 0.6169], ["H", "2i", 0.5049, 0.4215, 0.3647], ["Ni", "1a", 0, 0, 0], ["C", "2i", 0.0405, 0.8423, 0.0165], ["C", "2i", 0.1087, 0.8856, 0.3826], ["C", "2i", 0.1712, 0.8046, 0.4486], ["C", "2i", 0.1784, 0.03, 0.4311], ["C", "2i", 0.2148, 0.6196, 0.8008], ["C", "2i", 0.2138, 0.102, 0.139], ["C", "2i", 0.3097, 0.8668, 0.5651], ["C", "2i", 0.3138, 0.0944, 0.5483], ["C", "2i", 0.3321, 0.5995, 0.1898], ["C", "2i", 0.3557, 0.4881, 0.2268], ["C", "2i", 0.3757, 0.0099, 0.6116], ["C", "2i", 0.3923, 0.3551, 0.5821], ["C", "2i", 0.3999, 0.0863, 0.8571], ["C", "2i", 0.4119, 0.2418, 0.6167], ["C", "2i", 0.451, 0.7316, 0.2692], ["C", "2i", 0.4911, 0.5109, 0.3391], ["S", "2i", 0.4376, 0.8887, 0.2466], ["Cl", "2i", 0.0646, 0.5839, 0.648], ["Cl", "2i", 0.1813, 0.4668, 0.8444], ["F", "2i", 0.2225, 0.0891, 0.8064], ["F", "2i", 0.3755, 0.964, 0.8738], ["F", "2i", 0.4921, 0.1875, 0.9612]], "relaxed_in": "r²SCAN+rVV10", "starting_structure": "a measured one from the Crystallography Open Database"}, "ground_state": {"method": "r²SCAN+rVV10", "program": "our DFT code", "energy_above_hull_meV_per_atom": 405, "magnetic_order": "none"}, "notes_on_the_results": {"notes": ["What a shell has below the lowest energy that is counted, as in the 2s bands of N, O and F, is left out, so its count can be short. That limit may run through a band here, so the marks and centres of H 1s, S 3p and F 2p may depend on it."]}, "run_times": {"this_property": ["Our DFT code, r²SCAN+rVV10 single point with density of states (69 atoms, 36 k-points, 270-point k-mesh for the density of states): 6.2 min on 16 vCPUs (Intel Xeon)."]}}